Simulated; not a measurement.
{"formula": "BaVF4", "space_group": "Cmcm", "property": "orbital make-up of the electronic states", "method": {"name": "r²SCAN+U (U = 1 eV on V), with Löwdin's projections of the states", "program": "our DFT code", "known_error": "In our tests on eleven compounds of Cr to Ni, VASP's U, which acts on other orbitals than our DFT code's, gave the d states 1 to 9 points more of the valence edge, in one made the lowest empty state another band's, and moved the d states' centre up by up to 0.4 eV and the anion's p down by up to 0.6 in the five where those were compared, while another choice of orbitals often changes a share by 10 to 60% of itself."}, "notes": ["Our DFT code projects the states on free atoms' orbitals, made orthogonal by Löwdin's method, and our own script averages over energy, so counts and shares are approximate.", "A shell's centre is the mean energy of the middle 80% of its filled states, over all its element's atoms, and its marks are the means around their 10% and 90% points. Its count includes its share of the bonds, so a formally empty shell has one too.", "What a shell has below the lowest energy that is counted, as in the 2s bands of N, O and F, is left out, so its count can be short.", "Energies are from the valence-band top, and states are counted down to −12 eV, or −17 for Ba 5p. A shell may have gaps between its marks, so its centre is a mean and needn't be a level. Weight in a distant band can pull a mark far out, and the centre too.", "The U lowers the filled states of the shell that it acts on and raises the empty ones, so these figures depend on its size.", "The shares of the highest filled and the lowest empty state are means over any states that are degenerate with them. Those within 0.3 eV can differ, since a flatter band nearby can outweigh that state.", "The empty d shell of Ba is projected on for the shares, and not for the counts.", "The d shell of Ba is wide enough to take in part of the neighbours' states, so its weight in the filled states can be too high.", "These states are calculated without spin–orbit coupling, which would split Ba 5p.", "The remaining notes are on the crystal's structure and ground state.", "In our tests on five chlorides and bromides, the gap in r²SCAN with a U was up to 1.5 eV too narrow. We have tested no fluoride, whose gap may be several eV too narrow.", "r²SCAN+U can choose the wrong magnetic order, or give one to a crystal that really has none."], "caution": "Some of these results are doubtful; see the notes after them.", "structure": {"cell": {"a": 4.235, "b": 14.64, "c": 5.887}, "sites": [["Ba", "4c", 0, 0.3518, 0.25], ["V", "4c", 0, 0.0956, 0.25], ["F", "4a", 0, 0, 0], ["F", "4c", 0, 0.5924, 0.25], ["F", "8f", 0, 0.1912, 0.5033]], "relaxed_in": "r²SCAN+U (U = 1 eV on V)", "starting_structure": "a calculated one from the Alexandria database"}, "values": {"filled_shells": {"Ba 5p": {"electrons_per_atom": 5.9, "centre_eV": -13.54, "lower_mark_eV": -13.7, "upper_mark_eV": -12.6}, "V 3d": {"electrons_per_atom": 3.4, "centre_eV": -0.89, "lower_mark_eV": -6.7, "upper_mark_eV": 0.0}, "F 2p": {"electrons_per_atom": 5.7, "centre_eV": -6.2, "lower_mark_eV": -7.2, "upper_mark_eV": -5.4}}, "shares_within_0.3_eV_of_the_valence_band_top_percent": {"V 3d": 91, "F 2p": 8}, "shares_within_0.3_eV_of_the_conduction_band_bottom_percent": {"Ba 5d": 7, "V 3d": 4, "F 2p": 2, "the rest": 87}, "shares_of_the_highest_filled_state_percent": {"V 3d": 90, "F 2p": 9}, "shares_of_the_lowest_empty_state_percent": {"Ba 5d": 5, "V 3d": 3, "F 2p": 1, "the rest": 92}}, "ground_state": {"method": "r²SCAN+U", "program": "our DFT code", "energy_above_hull_meV_per_atom": 21, "magnetic_order": "antiferromagnetic"}, "notes_on_the_results": {"notes": ["The highest energy at which Ba 5p holds most of the states is −13.28 eV, and the next band begins 5.30 eV above that.", "The rest of the states lies in shells that aren't named, such as most elements' outer s, or in no orbital, as between the atoms. At the conduction-band bottom it is so large that the named shells are a poor description. Most metals' empty p shells aren't projected on, so their neighbours' counts and shares take in part of that weight.", "The remaining notes are on the crystal's structure and ground state.", "The crystal lies 21 meV per atom above another structure of this formula, one built by analogy in space group Cmc2_1."]}, "run_times": {"this_property": ["Our DFT code, r²SCAN+U single point with density of states, 2 runs (24 atoms, 60 k-points, 560-point k-mesh for the density of states, spin-polarised): 75 to 77 s each on 16 vCPUs (AMD EPYC).", "Of these, the runs added for the analysis of the shells (methods run: r²SCAN+U) used 21 vCPU-minutes.", "Of these, the runs added for the analysis of the band edges (methods run: r²SCAN+U) used 20 vCPU-minutes.", "A calculation may also rest on runs that weren't added for it."]}}